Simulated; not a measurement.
{"formula": "KPbBrF2", "space_group": "Cmcm", "property": "refractive index and optical absorption", "method": {"name": "r²SCAN with spin–orbit coupling, by independent particles, with the shift that would give HSE06's gap without the coupling, and without excitons, local fields or phonons", "program": "dft", "known_error": "In our tests it missed 15 measured gaps of compounds of Tl, Pb or Bi by 0.4 eV on average, mostly too low, and eight refractive indices were 4% too high."}, "notes": ["Each transition is smeared by 0.1 eV, which limits how well an onset is placed.", "In our tests on five halides of Tl or Pb, HSE06's gap with the coupling was 0.4 to 1.0 eV narrower than the measured one.", "The remaining notes are on the crystal's structure and ground state.", "Without spin–orbit coupling, the gap in r²SCAN of a halide of Tl or Pb is typically about 10% too narrow.", "With spin–orbit coupling a gap in r²SCAN is usually too narrow, so it needn't be nearer the real one than the gap without."], "values": {"refractive_index_at_long_wavelengths": 1.83, "electronic_permittivity": 3.35, "refractive_index_at_589_nm": 1.88, "refractive_index_at_589_nm_by_polarisation": {"along a": 1.9, "along b": 1.85, "along c": 1.89}, "birefringence_at_long_wavelengths": 0.036, "birefringence_at_589_nm": 0.044, "abbe_number": 23, "onset_of_direct_absorption_at_1_per_μm_eV": 4.78, "onset_above_band_gap_eV": 0.12, "onset_of_direct_absorption_at_10_per_μm_eV": 4.83, "direct_absorption_at_589_nm_per_μm": 0, "efficiency_of_an_ideal_solar_cell_0.5_μm_thick_by_direct_absorption_percent": 0.0}, "structure": {"cell": {"a": 5.997, "b": 13.045, "c": 5.792}, "sites": [["K", "4c", 0, 0.1097, 0.25], ["Pb", "4c", 0, 0.4005, 0.25], ["Br", "4c", 0, 0.755, 0.25], ["F", "8e", 0.2777, 0, 0]], "relaxed_in": "r²SCAN", "starting_structure": "a calculated one from the Open Quantum Materials Database"}, "ground_state": {"method": "r²SCAN", "program": "dft", "energy_above_hull_meV_per_atom": 0, "magnetic_order": "none"}, "notes_on_the_results": {"notes": ["Every transition is moved up by 0.59 eV, which without the coupling would make the least direct gap 5.34 eV, as in HSE06. The coupling narrows r²SCAN's least direct gap by 0.57 eV, to 4.19 eV, which the shift makes 4.78 eV. It narrows r²SCAN's band gap by 0.54 eV, and the same change turns the 5.19 eV in HSE06 into 4.65 eV.", "Up to 12 eV, the mean ε₂, smoothed by 0.1 eV, has peaks of 4.8 at 5.3 eV, 5.1 at 7.6 eV and 3.2 at 10.1 eV.", "Without the coupling, by the same functional and shift, absorption would reach 1 per μm at 5.34 eV, which is 0.15 eV above its band gap of 5.19 eV; the index at 589 nm would be 1.85; the Abbe number would be 27.3; a film's efficiency would be 0.0%."]}, "run_times": {"this_property": ["r²SCAN single point (10 atoms, 48 k-points): 14 s on 4 vCPUs (Intel Xeon).", "HSE06 single point with band energies (10 atoms, 36 k-points, bands at 8 k-points): 14 s on 16 vCPUs (Intel Xeon).", "r²SCAN+SOC single point with band energies (10 atoms, 48 k-points, with a search for the band edges over many further k-points): 10 s on 16 vCPUs (Intel Xeon).", "r²SCAN+SOC single point with independent-particle optics (10 atoms, 75 k-points, 4,800-point k-mesh for the optics, 174 bands): 9.9 min on 16 vCPUs (Intel Xeon).", "r²SCAN single point with independent-particle optics (10 atoms, 75 k-points, 4,800-point k-mesh for the optics, 87 bands): 50 s on 16 vCPUs (Intel Xeon).", "r²SCAN single point with independent-particle optics (10 atoms, 96 k-points, 48-point k-mesh for the optics, 87 bands, k·p interpolation between the k-points): 48 s on 4 vCPUs (Intel Xeon).", "Together these used 3.0 vCPU-hours."]}}